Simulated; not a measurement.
{"formula": "ScMg2Cu", "space_group": "I4/mmm", "property": "Bader charges", "method": {"name": "r²SCAN, with Bader's analysis of the density", "program": "our DFT code", "known_error": "In our tests on over 100 crystals, our DFT code's and VASP's mean charges of an element differed by 0.01 e in the median, and by about 0.3 e at most, in perchlorates, where our DFT code's match a calculation with all the electrons."}, "notes": ["Sites are numbered by element in the order of the structure's list, and are given only where an element's atoms differ by 0.05 e or more.", "A Bader charge is not an oxidation state: in a salt it's usually smaller, and in an alloy it also counts how the atoms share the space.", "Our own script averages the atoms' charges, and gives any maximum of the density on a bond between two like atoms of a non-metal or metalloid to those atoms.", "Electrons between the atoms, as in an electride, count as an atom's unless the density has a maximum there."], "structure": {"cell": {"a": 4.473, "c": 15.62}, "sites": [["Sc", "4e", 0, 0, 0.1515], ["Mg", "4c", 0, 0.5, 0], ["Mg", "4e", 0, 0, 0.3532], ["Cu", "4d", 0, 0.5, 0.25]], "relaxed_in": "r²SCAN", "starting_structure": "a calculated one from the Alexandria database"}, "values": {"mean_charges_e": {"Sc": 1.3, "Mg": 0.44, "Cu": -2.19}, "charges_of_unlike_sites_e": {"Mg1": -0.34, "Mg2": 1.23}, "mean_basin_volumes_Å3": {"Sc": 14.1, "Mg": 17.4, "Cu": 29.3}}, "ground_state": {"method": "r²SCAN", "program": "our DFT code", "energy_above_hull_meV_per_atom": 17, "magnetic_order": "none"}, "run_times": {"this_property": ["Our DFT code, r²SCAN single point with Bader charges (8 atoms, 576 k-points): 20 s on 4 vCPUs (AMD EPYC)."]}}